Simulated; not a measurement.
{"formula": "VFe3Ir12", "space_group": "P4/mmm", "property": "relaxed structure and formation energy", "method": {"name": "r²SCAN", "program": "dft", "known_error": "On magnetic metals in our tests, it missed measured formation enthalpies by 0.08 eV per atom and volumes by 2% on average. Its competing phases and elements may have used any of our builds. Put on one zero, their energies agreed within 0.13 meV per atom in nine of ten, but about one magnetic run in fifty ended in another state."}, "notes": ["A learned potential took the relaxation's first steps, and DFT finished it. No distortion of lower symmetry was looked for, except any that an order of spins or orbitals brings, so the crystal may be unstable against one.", "The values with spin–orbit coupling rest on a further run, with no atom moved and the spins started along c. All the others leave it out.", "The hull is built from a list of measured and predicted phases of these elements, in the same method. Most of those were relaxed by a learned potential and then loosely by DFT, which in a few left the potential's cell as it was.", "In our tests the cohesive energies of 22 transition metals missed by 0.4 eV per atom on average, and a compound carries its elements' errors in proportion.", "The states at the Fermi level are averaged over about 0.1 eV.", "A label such as Fe1 counts that element's sites, in the structure's order.", "The formation energy is relative to bcc V, ferromagnetic bcc Fe and fcc Ir.", "Our list of phases has no other structure of this formula, so none was compared.", "r²SCAN puts the magnetic metals Cr, Fe and Co too low in energy beside many of their compounds, so one that has been made can seem unstable, most of all where that element is among its competing phases. In our tests, the formation energies of CoSb, Co₂P, Zr₂Co, HfCo₂, FeGe, FeSi and Cr₃Si lay about 0.1 to 0.2 eV per atom above measured ones, but those of Pt's alloys with Cr or Fe (CrPt₃, FePt, FePt₃ and Fe₃Pt) lay about as far below.", "r²SCAN can give a metal moments that are too large, or that the real one lacks, and can choose the wrong order."], "caution": "Some of these results are doubtful; see the notes after them.", "values": {"formation_energy_eV_per_atom": -0.204, "energy_above_hull_meV_per_atom": 20, "cohesive_energy_eV_per_atom": 6.71, "band_gap_eV": 0.0, "states_at_fermi_level_per_eV_per_atom": 0.83, "unenhanced_sommerfeld_coefficient_mJ_per_K2_per_mol_of_atoms": 1.96, "density_g_per_cm3": 18.99, "volume_Å3_per_atom": 13.8, "magnetic_order": "antiferromagnetic", "kind_of_order_is_decided_in_this_method": true, "net_moment_μB_per_formula_unit": 0.0, "formation_energy_with_spin_orbit_eV_per_atom": -0.208, "band_gap_with_spin_orbit_eV": 0.0, "states_at_fermi_level_with_spin_orbit_per_eV_per_atom": 0.85, "dimensions_of_bonding": 3, "is_polar": false, "nearest_neighbours_Å": {"Fe–Ir": 2.67, "Ir–Ir": 2.67, "V–Ir": 2.67}, "neighbours": {"V": "12 Ir (8 at 2.67 and 4 at 2.69 Å) [cuboctahedron]", "Fe1 and Fe2": "12 Ir at 2.67 to 2.74 Å [cuboctahedron]", "Ir1": "8 Ir at 2.67 Å and 4 V at 2.69 Å [cuboctahedron]", "Ir2, Ir3 and Ir5": "4 Fe at 2.67 to 2.69 Å and 8 Ir at 2.69 to 2.71 Å [cuboctahedron]", "Ir4": "2 V at 2.67 Å, 8 Ir (2 at 2.67, 4 at 2.69 and 2 at 2.71 Å) and 2 Fe at 2.74 Å [cuboctahedron]"}, "shortest_distances_of_other_pairs_Å": {"Fe–Fe": 3.79, "V–V": 3.8, "V–Fe": 3.84}, "lowest_mixture_of_other_formulas": [{"formula": "FeIr7", "space_group": "Fm-3m", "share_of_atoms": 0.5, "formation_energy_eV_per_atom": -0.071, "structure_is_from": "Alexandria"}, {"formula": "FeIr", "space_group": "Pm-3m", "share_of_atoms": 0.25, "formation_energy_eV_per_atom": -0.2, "structure_is_by_analogy": true}, {"formula": "VIr3", "space_group": "P6_3/mmc", "share_of_atoms": 0.25, "formation_energy_eV_per_atom": -0.554, "structure_is_from": "the Materials Project"}], "energy_above_that_mixture_meV_per_atom": 20}, "structure": {"cell": {"a": 3.804, "c": 15.263}, "sites": [["V", "1a", 0, 0, 0], ["Fe", "1b", 0, 0, 0.5], ["Fe", "2g", 0, 0, 0.2519], ["Ir", "1c", 0.5, 0.5, 0], ["Ir", "1d", 0.5, 0.5, 0.5], ["Ir", "2h", 0.5, 0.5, 0.2492], ["Ir", "4i", 0, 0.5, 0.1231], ["Ir", "4i", 0, 0.5, 0.375]], "relaxed_in": "r²SCAN", "before_relaxation": {"source": "a calculated one from the Alexandria database", "space_group": "P4/mmm", "cell": {"a": 3.826, "c": 15.316}, "sites": [["V", "1a", 0, 0, 0], ["Fe", "1b", 0, 0, 0.5], ["Fe", "2g", 0, 0, 0.2534], ["Ir", "1c", 0.5, 0.5, 0], ["Ir", "1d", 0.5, 0.5, 0.5], ["Ir", "2h", 0.5, 0.5, 0.2499], ["Ir", "4i", 0, 0.5, 0.1239], ["Ir", "4i", 0, 0.5, 0.3752]]}}, "notes_on_the_results": {"notes": ["The VIr₃ in the mixture lies 19 meV per atom below a measured form, which is in space group Pm-3m (COD 1538096).", "In its magnetic order, a distortion strains the crystal by up to 0.3%, which is averaged out in the structure that is given."]}, "run_times": {"relaxation_and_ground_state": ["The learned potential PET-OMat, first guess at the structure, which DFT may not use (16 atoms): 10 s on 4 vCPUs (AMD EPYC).", "r²SCAN single point, 4 runs (16 atoms): from 19 s (243 k-points, light settings) to 35 s (196 k-points, spin-polarised, light settings) on 4 vCPUs (Intel Xeon), summing to 1.9 min.", "r²SCAN single point, 17 runs (spin-polarised): from 13 s (16 atoms, 243 k-points, light settings) to 2.0 min (32 atoms, 352 k-points) on 16 vCPUs (Intel Xeon), summing to 12 min.", "r²SCAN relaxation, 3 runs (spin-polarised): from 22 s (16 atoms, 196 k-points, 5 steps) to 2.6 min (32 atoms, 352 k-points, 3 steps) on 16 vCPUs (Intel Xeon), summing to 4.8 min.", "r²SCAN single point with band energies (32 atoms, 352 k-points, bands at 122 k-points, spin-polarised): 3.3 min on 16 vCPUs (Intel Xeon).", "r²SCAN single point with density of states (32 atoms, 50 k-points, 400-point k-mesh for the density of states, spin-polarised): 69 s on 16 vCPUs (Intel Xeon).", "r²SCAN+SOC single point with density of states (32 atoms, 50 k-points, 400-point k-mesh for the density of states): 5.8 min on 16 vCPUs (Intel Xeon).", "Together these used 7.3 vCPU-hours."]}}